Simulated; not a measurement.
{"title": "Oxidant's insertion, on α-cristobalite SiO₂(101) with 4.9 single silanols per nm²: first GaMe₃ binds at O–H and loses Me as CH₄; and in this step O₃ enters a C–H bond of the grafted group's Me", "sort": "oxidant's insertion", "process": "Steps of this sort occur in a co-reactant's half-cycle of atomic layer deposition. These molecules and this surface are one of many combinations that were calculated for comparison, and need not be a working process.", "equation": "O–GaMe₂* + O₃ → O–GaMe(CH₂–OOOH)*", "notation": "A star marks what is bound to the surface. The atoms before a grafted atom count the surface's hydrogens that its ligands have taken, and it may be bonded to more. Me is methyl.", "surface": "α-cristobalite SiO₂(101) with 4.9 single silanols per nm², carrying the product of O–H* + GaMe₃ → O–GaMe₂* + CH₄. Its Ga atom is bonded to one O and one OH of the face's own", "molecules": ["GaMe₃, trimethylgallium (TMGa)", "O₃, ozone"], "series": [{"series": "on several surfaces: first GaMe₃ binds at X–H and loses Me as CH₄; and in this step O₃ enters a C–H bond of the grafted group's Me", "what_changes": "the surface", "here": "α-cristobalite SiO₂(101) with 4.9 single silanols per nm²"}, {"series": "on α-cristobalite SiO₂(101) with 4.9 single silanols per nm²: first MMe₃ binds at O–H and loses Me as CH₄; and in this step O₃ enters a C–H bond of the grafted group's Me", "what_changes": "the central atom M", "here": "Ga"}, {"series": "on α-cristobalite SiO₂(101) with 4.9 single silanols per nm²: first GaL₃ binds at O–H and loses L as HL; and in this step O₃ enters a C–H bond of the grafted group's L", "what_changes": "the ligand L", "here": "Me"}], "method": {"slab": "The slab was cut from the bulk crystal, with two sheets of tetrahedra. Its lowest layers are held at the bulk's places, and their cut bonds are capped with H. Its top was annealed with the learned potential PET-MAD-S 1.6, and r²SCAN+rVV10 then chose among several forms. The cell has r²SCAN+rVV10's own lattice constants. For this record DFT relaxed all but the 40 held atoms of the slab's 120 (GaSi₃₂C₂H₂₁O₆₄), in a periodic cell of 12.86 by 12.86 Å at 99° (1.63 nm²) that is 25 Å high.", "dft": "Plane-wave PAW DFT in our DFT code, with a cutoff of 540 eV (around which the plane waves fade out), the Γ point alone, Gaussian smearing of 0.01 eV and a dipole correction. Each gas is one molecule in a box, at the same cutoff. Structures were converged on r²SCAN+rVV10's own forces, to 0.03 eV/Å unless a doubt says otherwise, by our optimiser, in which a learned potential only chooses the next point. Each energy is then a single point with a search for lower electronic states, magnetic ones included. The values in HSE06-D3(BJ), rev-vdW-DF2, RPBE and ωB97M-V are such single points on r²SCAN+rVV10's structures, and not those methods' own minima or saddles. RPBE has no dispersion term, so can put a state that dispersion binds, as it does a large adsorbed molecule, far too high.", "search": "Paths were searched with the potential PET-MAD (PET-MAD-S 1.6, learned from r²SCAN without spin), with D3(BJ) added. From 6 choices of reacting atoms it relaxed 276 poses with the bonds half made, tried to climb from 52 of them to saddles, and drove the bonds from 20 other starts, and found 6 paths, repeats included. A second learned potential made 164 further searches for saddles and relaxed 200 poses of the adsorbed gas. The path that is given began as the second potential's proposal. 4 of the lowest paths were then tried in DFT. The record gives one that runs downhill from the gas if there is one, and otherwise the lowest, preferring those without side reactions. Each saddle has a negative curvature in DFT, and was followed down on both sides. A lower path, or another reaction altogether, may exist. Any barrier between the gas and the path's start wasn't searched for in DFT.", "clusters": "A value “on a cluster” is the slab's in ωB97M-V, plus the named method's less ωB97M-V's on C2H11GaO5Si, which is cut from each structure around the reacting atoms, with H on its 4 cut bonds. A gas is its own cluster. Those runs are our DFT code's, all-electron and scalar-relativistic, with the functionals in x2c-TZVPPall with added diffuse functions, and with no counterpoise correction. CCSD(T) is on restricted Hartree–Fock orbitals, with a frozen core and frozen natural orbitals, in x2c-TZVPPall, and MP2 adds the step to x2c-QZVPPall with diffuse functions, without extrapolating. Whatever the cluster leaves out, such as most of a molecule's binding by dispersion, stays the hybrid's.", "zero_point_terms": "They are harmonic, from the vibrations of 8 atoms at and around the reacting bonds, with all the others held. Each is for r²SCAN+rVV10's own states, and needn't suit a method whose value is between others."}, "known_errors": ["This sort of step hasn't been checked against measurements. Where 17 of our saddles' energies from the gas were set against experiments, mostly for small molecules on silicon and metals, r²SCAN+rVV10 was off by 0.38 eV on average (70% of their mean size), and too low in 16. On the same structures the error was 0.30 eV (55%) in rev-vdW-DF2, 0.28 eV (51%) in RPBE.", "In 97 random steps of this kind, searched with one potential, a second search with twice the tries found a path more than 0.1 eV lower, or one with no barrier, in 16, where barriers averaged 0.9 eV. Three slower ones hadn't ended, and neither search can find a mechanism that wasn't among its routes.", "On our structures, mostly of non-metals, VASP's single points repeated 133 of r²SCAN+rVV10's barriers to 0.008 eV on average (1% of their mean size), and 159 reaction energies to 0.012 eV (1%). A finer k-mesh moved such values by under 0.01 eV on average (under 1%), and by 0.17 eV at most.", "Energies are electronic ones, extrapolated to no smearing, with no zero-point, thermal or entropy terms and no spin–orbit coupling. They hold for this slab and coverage, and the slab's size wasn't varied for this case."], "doubts": ["Ozone is partly a diradical, which one determinant describes poorly, so its barriers are less sure than the others'.", "Some of these results are doubtful; see the notes after them."], "reacting_bonds": {"site_and_mechanism": "at a CH₃ bonded to one Ga", "bonds_to_form": ["C117–O121", "H119–O123"], "bonds_to_break": ["C117–H119"]}, "outcome": "Two saddles were found on the path.", "values": [{"quantity": "barrier", "definition": "The energy of saddle 1 less that of the adsorbed complex. It's the path's largest rise from a minimum to a later saddle. The path itself starts 0.19 eV above the latter, and no barrier between those two was calculated.", "eV": {"r²SCAN+rVV10": 0.85, "CCSD(T) on a cluster": null, "HSE06-D3(BJ)": 0.83, "rev-vdW-DF2": 0.81, "RPBE": 1.07, "ωB97M-V": 0.88}, "agreement": "The slab's 4 methods with dispersion span 0.07 eV, or 8% of r²SCAN+rVV10's value.", "zero_point_term_to_add_eV": {"r²SCAN+rVV10": -0.16}}, {"quantity": "saddle's energy from the gas", "definition": "The energy of saddle 1 less that of the reactants apart. It's negative where the saddle lies below the gas's level.", "eV": {"r²SCAN+rVV10": 0.26, "CCSD(T) on a cluster": null, "HSE06-D3(BJ)": 0.51, "rev-vdW-DF2": 0.53, "RPBE": 0.99, "ωB97M-V": 0.67}, "agreement": "The slab's 4 methods with dispersion agree on the sign, and span 0.41 eV, or 158% of r²SCAN+rVV10's value. RPBE, without dispersion, has the same sign as r²SCAN+rVV10.", "zero_point_term_to_add_eV": {"r²SCAN+rVV10": -0.13}}, {"quantity": "reverse barrier", "definition": "The energy of saddle 1 less that of the path's end. It's the largest such rise on the way back from the path's end.", "eV": {"r²SCAN+rVV10": 2.45, "CCSD(T) on a cluster": null, "HSE06-D3(BJ)": 2.65, "rev-vdW-DF2": 2.5, "RPBE": 2.31, "ωB97M-V": 2.96}, "agreement": "The slab's 4 methods with dispersion span 0.51 eV, or 21% of r²SCAN+rVV10's value.", "zero_point_term_to_add_eV": {"r²SCAN+rVV10": -0.28}}, {"quantity": "adsorption energy, with the surface already a radical", "definition": "The energy of the adsorbed complex less that of the reactants apart. In that state the surface already has unpaired spins, so the gas isn't merely adsorbed. Only places near the reacting sites were searched.", "eV": {"r²SCAN+rVV10": -0.59, "CCSD(T) on a cluster": null, "HSE06-D3(BJ)": -0.33, "rev-vdW-DF2": -0.28, "RPBE": -0.08, "ωB97M-V": -0.21}, "agreement": "The slab's 4 methods with dispersion agree on the sign, and span 0.38 eV, or 64% of r²SCAN+rVV10's value. RPBE, without dispersion, has the same sign as r²SCAN+rVV10.", "zero_point_term_to_add_eV": {"r²SCAN+rVV10": 0.03}}, {"quantity": "reaction energy", "definition": "The energy of the path's end less that of the reactants apart. It's negative where the step releases energy. The product is the minimum in which this path ends, and may not be the lowest.", "eV": {"r²SCAN+rVV10": -2.19, "CCSD(T) on a cluster": null, "HSE06-D3(BJ)": -2.14, "rev-vdW-DF2": -1.97, "RPBE": -1.32, "ωB97M-V": -2.29}, "agreement": "The slab's 4 methods with dispersion agree on the sign, and span 0.32 eV, or 15% of r²SCAN+rVV10's value. RPBE, without dispersion, has the same sign as r²SCAN+rVV10.", "zero_point_term_to_add_eV": {"r²SCAN+rVV10": 0.15}}, {"quantity": "reaction energy to the lowest product found", "definition": "The same equation's energy, to the lowest product of a separate search over sites and conformers, which a learned potential proposed and DFT relaxed. No path to that product was calculated. This case's series take this value. Its route or site, before it relaxed: at a CH₃ bonded to one Ga. In it C113 is bonded to H114, H115, O121 and Ga112; H116 is bonded to O123; O121 is bonded to O122 and C113; O123 is bonded to H116 and O122.", "eV": {"r²SCAN+rVV10": -2.27, "HSE06-D3(BJ)": -2.27, "rev-vdW-DF2": -2.04, "RPBE": -1.34, "ωB97M-V": -2.44}, "agreement": "The slab's 4 methods with dispersion agree on the sign, and span 0.40 eV, or 18% of r²SCAN+rVV10's value. RPBE, without dispersion, has the same sign as r²SCAN+rVV10."}], "rate_constants": {"about": "log₁₀ of rates in s⁻¹ over one saddle at one site, by harmonic transition-state theory. Each takes its method's energies, and r²SCAN+rVV10's quantum vibrations of the atoms that the zero-point terms cover, with those under 50 cm⁻¹ raised to that. The spread is that of the methods with dispersion. It isn't the whole error, since tunnelling, other paths, anharmonic motion and the other atoms' entropy are left out. None is given where a barrier is too low for the theory, or from a molecule that the method binds by under 3kT. They haven't been checked against measurements, and aren't rates of growth or etching.", "tables": [{"of": "From the gas over saddle 1. It's for a free site and an ideal gas at 1 Torr, and holds while adsorbed molecules mostly desorb again. None is given where they would mostly fill the site.", "rates": [{"celsius": 100, "log10_per_second": {"r²SCAN+rVV10": -0.5, "HSE06-D3(BJ)": -3.9, "rev-vdW-DF2": -4.2, "RPBE": -10.4, "ωB97M-V": -6.1}, "spread_in_decades": 5.6}, {"celsius": 200, "log10_per_second": {"r²SCAN+rVV10": 0.0, "HSE06-D3(BJ)": -2.7, "rev-vdW-DF2": -2.9, "RPBE": -7.8, "ωB97M-V": -4.4}, "spread_in_decades": 4.4}, {"celsius": 300, "log10_per_second": {"r²SCAN+rVV10": 0.3, "HSE06-D3(BJ)": -1.9, "rev-vdW-DF2": -2.1, "RPBE": -6.1, "ωB97M-V": -3.3}, "spread_in_decades": 3.6}, {"celsius": 400, "log10_per_second": {"r²SCAN+rVV10": 0.6, "HSE06-D3(BJ)": -1.2, "rev-vdW-DF2": -1.4, "RPBE": -4.8, "ωB97M-V": -2.5}, "spread_in_decades": 3.1}]}, {"of": "From the adsorbed complex over saddle 1. The molecule can desorb instead, so this doesn't rank gases by how readily they react.", "rates": [{"celsius": 100, "log10_per_second": {"r²SCAN+rVV10": 2.5, "HSE06-D3(BJ)": 2.7, "rev-vdW-DF2": 3.1, "RPBE": null, "ωB97M-V": 2.1}, "spread_in_decades": 1.0}, {"celsius": 200, "log10_per_second": {"r²SCAN+rVV10": 4.5, "HSE06-D3(BJ)": 4.6, "rev-vdW-DF2": 4.9, "RPBE": null, "ωB97M-V": 4.1}, "spread_in_decades": 0.8}, {"celsius": 300, "log10_per_second": {"r²SCAN+rVV10": 5.8, "HSE06-D3(BJ)": 5.9, "rev-vdW-DF2": 6.1, "RPBE": null, "ωB97M-V": 5.5}, "spread_in_decades": 0.6}, {"celsius": 400, "log10_per_second": {"r²SCAN+rVV10": 6.7, "HSE06-D3(BJ)": 6.8, "rev-vdW-DF2": 7.0, "RPBE": null, "ωB97M-V": 6.5}, "spread_in_decades": 0.5}]}, {"of": "Backwards from the path's end over saddle 1.", "rates": [{"celsius": 100, "log10_per_second": {"r²SCAN+rVV10": -15.8, "HSE06-D3(BJ)": -18.4, "rev-vdW-DF2": -16.4, "RPBE": -13.9, "ωB97M-V": -22.6}, "spread_in_decades": 6.8}, {"celsius": 200, "log10_per_second": {"r²SCAN+rVV10": -9.4, "HSE06-D3(BJ)": -11.5, "rev-vdW-DF2": -9.9, "RPBE": -7.9, "ωB97M-V": -14.8}, "spread_in_decades": 5.4}, {"celsius": 300, "log10_per_second": {"r²SCAN+rVV10": -5.3, "HSE06-D3(BJ)": -7.0, "rev-vdW-DF2": -5.7, "RPBE": -4.0, "ωB97M-V": -9.7}, "spread_in_decades": 4.4}, {"celsius": 400, "log10_per_second": {"r²SCAN+rVV10": -2.3, "HSE06-D3(BJ)": -3.8, "rev-vdW-DF2": -2.7, "RPBE": -1.3, "ωB97M-V": -6.1}, "spread_in_decades": 3.8}]}]}, "notes": ["Where two minima follow each other on the path, the saddle between them wasn't located. They can differ in conformation or in bonding.", "CCSD(T) on a cluster gave no energy for the arriving gas, saddle 1, saddle 2 and the adsorbed complex. A closed shell or a doublet on the cluster can't stand for the slab's spin."], "states": {"about": "All of these are r²SCAN+rVV10's, unless a key names another method. An atom's number is its place in the cell, and a bonded neighbour is any atom within about 1.3 times the sum of the covalent radii, which at a saddle can be a mere contact. Energies count from the surface before the step, with any arriving gas far away. An imaginary wavenumber is from DFT's curvature along a direction that the optimiser's model gave, so its size is a lower limit. Stiff vibrations are the harmonic ones above 1300 cm⁻¹, of the atoms around the reacting bonds alone. Atoms' moments are Hirshfeld's. A slab's gap and edges are those of the whole thin slab at its k-points, surface states and underside included, so they aren't the material's own. Where a molecule has no bound empty level, its LUMO is a state of its box. The dipole is the whole cell's, and is positive where its positive end is on top.", "in_order": [{"state": "the surface before the step", "is": "a minimum", "lengths_Å": {"C117–H119": 1.09}, "stiff_vibrations_per_cm": [1450, 1453, 3034, 3110, 3131], "bonded_neighbours_Å": {"C117": "H119 1.09, H120 1.09, H118 1.09, Ga112 1.94", "H119": "C117 1.09"}, "bader_charges_e": {"C117": -0.41, "H119": 0.02}, "gap_eV": {"r²SCAN+rVV10": 5.26, "HSE06-D3(BJ)": 6.06}, "band_edges_from_the_vacuum_eV": {"r²SCAN+rVV10": {"highest_filled": -6.74, "lowest_empty": -1.47}, "HSE06-D3(BJ)": {"highest_filled": -7.34, "lowest_empty": -1.29}}, "dipole_e_Å": 0.04}, {"state": "the arriving gas", "is": "a molecule of O₃", "bonded_neighbours_Å": {"O121": "O122 1.27", "O123": "O122 1.27"}, "bader_charges_e": {"O121": -0.1, "O123": -0.1}, "moments_muB": {"molecule": 0.0, "O121": 0.34, "O123": -0.34}, "homo_lumo_gap_eV": {"r²SCAN+rVV10": 2.37, "HSE06-D3(BJ)": 4.42}}, {"state": "the adsorbed complex", "is": "a minimum off the path, the lowest that was found with the gas whole, which may lie at another site", "energy_eV": -0.59, "lengths_Å": {"O123–Ga112": 1.9, "O121–Ga112": 2.75}, "stiff_vibrations_per_cm": [1432, 1446, 3039, 3134, 3169], "bonded_neighbours_Å": {"Ga112": "O98 1.78, O123 1.90, C117 1.94, C113 2.25", "O121": "O122 1.25", "O123": "O122 1.49, Ga112 1.90"}, "bader_charges_e": {"Ga112": 1.62, "O121": -0.16, "O123": -0.64, "sum over the atoms from the gas": -0.69}, "moments_muB": {"cell": 0.0, "C113": -0.54, "O121": 0.52, "O122": 0.39, "Ga112": -0.11}, "gap_eV": {"r²SCAN+rVV10": 1.92, "HSE06-D3(BJ)": 2.94}, "dipole_e_Å": 0.45, "other_bonds_since_the_reactants": "Ga112–O123 formed, and O104–Ga112 parted"}, {"state": "the path's start", "is": "a minimum", "energy_eV": -0.4, "lengths_Å": {"C117–O121": 3.08, "H119–O123": 2.94, "C117–H119": 1.09}}, {"state": "saddle 1", "is": "a saddle", "energy_eV": 0.26, "lengths_Å": {"C117–O121": 3.26, "H119–O123": 1.15, "C117–H119": 1.4}, "angles_deg": {"H119–C117–O121": 45, "C117–H119–O123": 171}, "imaginary_wavenumber_per_cm": 925, "stiff_vibrations_per_cm": [1347, 1401, 3073, 3154], "bonded_neighbours_Å": {"C117": "H120 1.09, H118 1.09, H119 1.40, Ga112 1.96", "H119": "O123 1.15, C117 1.40", "O121": "O122 1.28", "O123": "H119 1.15, O122 1.41"}, "bader_charges_e": {"C117": -0.52, "H119": 0.42, "O121": -0.22, "O123": -0.41, "sum over the atoms from the gas": -0.51}, "moments_muB": {"cell": 0.0, "O121": 0.48, "C117": -0.46, "O122": 0.33, "O123": -0.17}, "gap_eV": {"r²SCAN+rVV10": 2.05, "HSE06-D3(BJ)": 3.11}, "dipole_e_Å": 0.19}, {"state": "intermediate 1", "is": "a minimum", "energy_eV": 0.21, "lengths_Å": {"C117–O121": 3.27, "H119–O123": 1.02, "C117–H119": 1.75}}, {"state": "intermediate 2", "is": "a minimum", "energy_eV": -0.05, "lengths_Å": {"C117–O121": 3.0, "H119–O123": 0.98, "C117–H119": 4.19}}, {"state": "saddle 2", "is": "a saddle", "energy_eV": -0.04, "lengths_Å": {"C117–O121": 2.81, "H119–O123": 0.98, "C117–H119": 4.04}, "angles_deg": {"H119–C117–O121": 47, "C117–H119–O123": 67}, "imaginary_wavenumber_per_cm": 31, "stiff_vibrations_per_cm": [1369, 1377, 3100, 3205, 3547], "bonded_neighbours_Å": {"C117": "H120 1.09, H118 1.09, Ga112 1.94", "H119": "O123 0.98", "O121": "O122 1.25", "O123": "H119 0.98, O122 1.51"}, "bader_charges_e": {"C117": -0.47, "H119": 0.61, "O121": -0.17, "O123": -0.6, "sum over the atoms from the gas": -0.67}, "moments_muB": {"cell": 0.0, "C117": -0.7, "O121": 0.5, "O122": 0.37}, "gap_eV": {"r²SCAN+rVV10": 1.64, "HSE06-D3(BJ)": 2.66}, "dipole_e_Å": 0.14}, {"state": "the path's end", "is": "a minimum", "energy_eV": -2.19, "lengths_Å": {"C117–O121": 1.4, "H119–O123": 0.97, "C117–H119": 2.86}, "stiff_vibrations_per_cm": [1410, 1486, 2991, 3053, 3632], "bonded_neighbours_Å": {"C117": "H118 1.10, H120 1.10, O121 1.40, Ga112 2.01", "H119": "O123 0.97", "O121": "C117 1.40, O122 1.53", "O123": "H119 0.97, O122 1.40"}, "bader_charges_e": {"C117": 0.18, "H119": 0.6, "O121": -0.67, "O123": -0.55, "sum over the atoms from the gas": -1.28}, "gap_eV": {"r²SCAN+rVV10": 4.61, "HSE06-D3(BJ)": 5.89}, "dipole_e_Å": -0.01}]}, "structures": {"about": "Positions in Å of the reacting groups and the atoms that hold them, with the vacuum along +z. The slab is periodic in its plane, so two bonded atoms may be printed a cell apart. The minima and saddles are r²SCAN+rVV10's.", "the path's start": "Ga112 2.79 11.29 15.15; C117 2.92 9.46 15.85; H118 2.17 9.30 16.63; H119 2.72 8.76 15.04; H120 3.91 9.29 16.28; O121 4.45 6.80 16.13; O122 3.57 5.91 15.90; O123 3.11 5.86 14.73", "saddle 1": "Ga112 2.90 11.50 15.12; C117 3.16 9.97 16.34; H118 2.53 9.91 17.22; H119 2.62 8.95 15.56; H120 4.17 9.65 16.57; O121 3.91 6.85 15.81; O122 2.63 6.93 15.84; O123 2.15 8.01 15.08", "saddle 2": "Ga112 2.74 11.30 15.14; C117 2.65 9.47 15.79; H118 2.15 8.70 15.21; H119 1.78 5.65 14.83; H120 2.81 9.20 16.83; O121 4.03 7.05 16.18; O122 3.04 6.29 16.17; O123 2.74 5.86 14.75", "the path's end": "Ga112 2.76 11.20 15.09; C117 2.46 9.28 15.60; H118 1.93 8.83 14.75; H119 2.09 6.52 14.92; H120 1.80 9.29 16.48; O121 3.64 8.58 15.89; O122 3.30 7.13 16.24; O123 3.06 6.45 15.04"}, "notes_on_the_results": {"doubts": ["In the adsorbed complex the surface's own atoms have moments of 0.9 μB in all, where they had almost none. So an electron has already passed, or a bond has opened, and any value that counts from that state isn't from the unreacted gas."]}, "run_times": ["search for the lowest product with the learned potential PET-MAD and D3(BJ), 2 runs (123 to 125 atoms): 391 to 461 s each on 16 vCPUs (Intel Xeon).", "first guesses at the step's saddles with the learned potential PET-MAD and D3(BJ), 2 runs (123 to 125 atoms): 374 to 512 s each on 16 vCPUs (AMD EPYC).", "relaxations with a learned potential, and not DFT, 3 runs (120 to 123 atoms): 31 to 63 s each on one shared H100.", "checks of the proposed structures with the learned potential PET-MAD and D3(BJ), 3 runs (123 to 125 atoms): 30 to 355 s each on 8 vCPUs (AMD EPYC, Intel Xeon).", "r²SCAN+rVV10 relaxation in our DFT code, with the learned potential PET-MAD choosing the steps, 15 runs (112 to 123 atoms): 25 to 756 s each on 16 vCPUs (AMD EPYC, Intel Xeon).", "r²SCAN+rVV10 single point in our DFT code, with a search for lower electronic states, 21 runs (112 to 123 atoms): 40 to 566 s each on 16 vCPUs (AMD EPYC, Intel Xeon, Intel Xeon 6975P-C).", "r²SCAN+rVV10 relaxation of a molecule in our DFT code, with the learned potential PET-MAD choosing the steps, 3 runs (3 to 13 atoms): 18 to 55 s each on 8 vCPUs (AMD EPYC).", "r²SCAN+rVV10 single point of a molecule in our DFT code, with a search for lower electronic states, 3 runs (3 to 13 atoms): 31 to 55 s each on 8 vCPUs (AMD EPYC).", "search for the step's paths with the learned potential PET-MAD and D3(BJ) (123 atoms): 10,320 s on 16 vCPUs (AMD EPYC).", "searches for saddles and their ends with a learned potential, and not DFT, 3 runs (123 atoms): 50 to 473 s each on one shared H100.", "turning groups about their bonds, with no energies: 4 s on 4 vCPUs (AMD EPYC).", "r²SCAN+rVV10 search for saddles and their ends in our DFT code, with the learned potential PET-MAD choosing the steps (123 atoms): 7,341 s on 16 vCPUs (Intel Xeon).", "rev-vdW-DF2 single point in our DFT code, with a search for lower electronic states, 2 runs (120 to 123 atoms): 54 to 79 s each on 16 vCPUs (AMD EPYC, Intel Xeon Platinum 8375C).", "RPBE single point in our DFT code, with a search for lower electronic states, 2 runs (120 to 123 atoms): 27 to 65 s each on 16 vCPUs (AMD EPYC, Intel Xeon).", "HSE06-D3(BJ) single point in our DFT code, with a search for lower electronic states (123 atoms): 262 s on 16 vCPUs (Intel Xeon).", "ωB97M-V single point in our DFT code, with a search for lower electronic states (123 atoms): 1,213 s on 16 vCPUs (Intel Xeon).", "rev-vdW-DF2 single point of a molecule in our DFT code, with a search for lower electronic states (3 atoms): 19 s on 8 vCPUs (AMD EPYC).", "RPBE single point of a molecule in our DFT code, with a search for lower electronic states (3 atoms): 10 s on 8 vCPUs (AMD EPYC).", "HSE06-D3(BJ) single point of a molecule in our DFT code, with a search for lower electronic states (3 atoms): 12 s on 8 vCPUs (AMD EPYC).", "ωB97M-V single point of a molecule in our DFT code, with a search for lower electronic states (3 atoms): 31 s on 8 vCPUs (AMD EPYC).", "HSE06-D3(BJ) single point in our DFT code, with a search for lower electronic states (120 atoms): 25 s on one H200.", "ωB97M-V single point in our DFT code, with a search for lower electronic states (120 atoms): 28 s on one H200.", "rev-vdW-DF2 single points on 4 structures in our DFT code, with a search for lower electronic states (123 atoms): 413 s on 16 vCPUs (AMD EPYC).", "RPBE single points on 4 structures in our DFT code, with a search for lower electronic states (123 atoms): 473 s on 16 vCPUs (Intel Xeon).", "HSE06-D3(BJ) single points on 4 structures in our DFT code, with a search for lower electronic states (123 atoms): 2,903 s on 16 vCPUs (Intel Xeon).", "ωB97M-V single points on 4 structures in our DFT code, with a search for lower electronic states (123 atoms): 4,517 s on 16 vCPUs (Intel Xeon).", "r²SCAN+rVV10 force constants by finite differences in our DFT code, 5 runs (120 to 123 atoms): 460 to 1,606 s each on 16 vCPUs (AMD EPYC, Intel Xeon).", "r²SCAN+rVV10 force constants by finite differences in our DFT code (3 atoms): 103 s on 8 vCPUs (AMD EPYC).", "single points of a molecule or a capped cluster in HSE06-D3(BJ), ωB97M-V, r²SCAN+rVV10, in a triple-zeta basis, in our DFT code, 2 runs (17 to 20 atoms): 13 to 49 s each on 8 vCPUs (AMD EPYC, Intel Xeon).", "CCSD(T) of a molecule or a capped cluster in a triple-zeta basis, with MP2 in a quadruple-zeta one, in our DFT code (17 atoms): 39 s on 16 vCPUs (AMD EPYC).", "CCSD(T) of a molecule or a capped cluster in a triple-zeta basis, with MP2 in a quadruple-zeta one, in our DFT code (20 atoms): 146 s on 32 vCPUs (Intel Xeon)."]}